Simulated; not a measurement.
{"formula": "YScCoRu", "space_group": "F-43m", "property": "altermagnetism and spin splitting", "method": {"name": "r²SCAN", "program": "dft", "known_error": "Its classing of a given order agreed with a second analysis for all 137 antiferromagnets in our tests, so it is as sure as the calculated order and structure."}, "notes": ["In the calculated order, spins are opposed in half of the Co–Co pairs at 4.66 Å and in all at 6.59 Å. The real crystal's pattern can be another.", "The remaining notes are on the crystal's structure and ground state.", "r²SCAN puts the magnetic metals Cr, Fe and Co too low in energy beside many of their compounds, so one that has been made can seem unstable, most of all where that element is among its competing phases.", "r²SCAN can give a metal moments that are too large, or that the real one lacks, and can choose the wrong order."], "values": {"is_altermagnet": false, "largest_spin_moment_within_a_sphere_μB": 1.45}, "structure": {"cell": {"a": 6.586}, "sites": [["Y", "4a", 0, 0, 0], ["Sc", "4b", 0.5, 0.5, 0.5], ["Co", "4c", 0.25, 0.25, 0.25], ["Ru", "4d", 0.75, 0.75, 0.75]], "relaxed_in": "r²SCAN", "starting_structure": "a calculated one from the Alexandria database"}, "ground_state": {"method": "r²SCAN", "program": "dft", "energy_above_hull_meV_per_atom": 91, "magnetic_order": "antiferromagnetic"}, "notes_on_the_results": {"notes": ["It isn't an altermagnet, since a translation takes one spin's atoms to the other's, which makes the two spins' bands the same at every k-point. None of the orders that were searched is one."]}}